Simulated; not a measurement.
{"compound": "La(C12H19N2)3", "formula": "C36H57LaN6", "g_per_mol": 712.8, "ligands_with_charges_guessed_from_their_bond_lengths": {"C12H19N2": "CC(C)N=C(C#CC1CC1)[N-]C(C)C, bound by 2 N in the start"}, "crystal": "This packing is hypothetical. The start is the measured structure of Ho(C12H19N2)3 (at 153 K, Sroor et al., 2015, doi:10.1039/C5NJ00555H; COD 7054823), with its Ho replaced by La. A real crystal of the compound, if there is one, may pack or join in another way, which would probably make it less volatile. Some of its sites were disordered, and only one of each was kept. As it's used here, it's in P-1 and is made of molecules, with 2 C36H57LaN6 in a primitive cell.", "method": "Plane-wave PAW DFT in VASP 6.6.1, at 520 eV, without spin–orbit coupling. rev-vdW-DF2 relaxed the crystal, with its cell and in its starting symmetry unless a mode at Γ proved clearly unstable, and the free molecule. r²SCAN-D4, r²SCAN+rVV10 and, in all but the dearest crystals, PBE0-D4 are single points on those structures. The compound is taken to stay this crystal and to evaporate whole: melting, other crystal forms, the loss of a ligand and decomposition weren't calculated, so a value doesn't show that it can be sublimed. Each molecule is in a cube that keeps it over 9 Å from its images, with a dipole correction. The crystal's k-mesh is 2×2×1 for its energies, in a primitive cell of 9.7×13.2×16.7 Å, and repeats over at least 10.5 Å for its relaxation. PBE0's exact exchange is cut off at 7 Å in both phases. No larger or smaller molecule was tried in the vapour. Its vibrations weren't calculated, so it has no vapour pressure, and the crystal's stability is untested.", "known_errors": ["In a check against measurements, rev-vdW-DF2 met our marks for enthalpies and temperatures, but missed our mark for changes between like compounds. They're mostly halides, carbonyls, cyclopentadienyls and β-diketonates, with no amide or alkoxide. Some vibrations, single points and gases' shapes were redone after its first scores.", "On 69 measured crystals the enthalpy's mean error was 13% in rev-vdW-DF2, 13% in r²SCAN-D4, 19% in r²SCAN+rVV10 and 11% in PBE0-D4, with biases of +8%, +3%, +17% and +3%. Part of that is the measurements', as two of one compound differ by 13% on average, in the 39 that have several. In rev-vdW-DF2 the change between 92 like pairs was off by 14 kJ/mol (81% of its mean size), with the right sign in 40 of the 53 changes of 10 kJ/mol or more.", "On 29, the kelvins at which a measured pressure is reached were off by 8%, 12%, 8% and 12%, in that order of methods, and the pressures by a mean 1.0, 1.6, 1.0 and 1.7 powers of ten. For the 16 metal-organics, hypothetical packings included, log10 of the calculated pressure over the measured one averaged +1.2, +1.9, +0.1 and +2.4, and 9 M(acac)3's entropies of sublimation were 12 to 20% too high, which r²SCAN+rVV10's high enthalpies offset.", "Hypothetical packings were off by 24% in 25 enthalpies and 15% in 6 temperatures, in rev-vdW-DF2. The worst temperature, ZrBr4's, was off by -44%.", "A second DFT program, our DFT code, repeated 44 early crystals' static energies on the same structures. It differed by a mean 1.5% in r²SCAN+rVV10, but was always lower in rev-vdW-DF2: by 4 to 7% for compounds with carbon, and by up to 18% for halides.", "In small crystals, 680 eV (six tested) or finer grids (five) moved the static energies by 0.6% at most. Another 3 Å on the least vacuum and the mesh's least repeat (eleven) moved them by up to 0.3%, or 2% in SbI3. A larger cell for the vibrations moved six crystals' entropies by up to 1.6%, and their lowest optical modes by up to 7%, but in 39 whose first cell had forces of over 0.04 eV/Å it moved the entropy by up to 6%, and in 17 of those a low mode by 10 to 58%. ", "For a random 30 early molecules of over 35 atoms, a longer search of the gas's shapes, from another seed, gained at most 0.6 kJ/mol (0.3% of the static energy). "], "spin": {"net_unpaired_electrons": "0", "about": "No other spin of the crystal's own molecule was calculated."}, "sublimation": [{"change": "La(C12H19N2)3, crystal → La(C12H19N2)3, gas", "static_energy_kJ_per_mol": {"rev-vdW-DF2": 201.6, "r²SCAN-D4": 174.6, "r²SCAN+rVV10": 202.9, "PBE0-D4": 168.9, "range": "34.0 kJ/mol, 18% of their mean size"}, "enthalpy_at_298_K_kJ_per_mol_guessed_as_2RT_less": {"rev-vdW-DF2": 196.7, "r²SCAN-D4": 169.6, "r²SCAN+rVV10": 197.9, "PBE0-D4": 163.9, "range": "34.0 kJ/mol, 19% of their mean size"}}], "parts_of_the_first_static_energy_kJ_per_mol": {"parting_the_rigid_molecules_in_rev-vdW-DF2": 221.5, "their_relaxing_in_the_gas_in_rev-vdW-DF2": -19.9, "the_D4_term_of_r²SCAN-D4": 124.0, "the_D4_term_of_PBE0-D4": 196.4}, "in_rev-vdW-DF2": {"mean_bonds_Å": {"relaxed_crystal": {"La–N": 2.524}, "gas": {"La–N": 2.525}}, "crystal": {"density_g_per_cm3": 1.245, "short_contacts_between_molecules_Å": {"H···H": 2.09, "C···H": 2.69, "C···C": 3.48}, "space_group": "P-1", "hall_symbol": "-P 1", "cell_Å_and_degrees": [9.725, 13.225, 16.719, 101.772, 102.662, 108.448], "fractional_sites": "La 0.5373 0.8178 0.7216; N 0.7468 0.9801 0.7100; N 0.7369 0.9767 0.8449; N 0.3176 0.8772 0.6792; N 0.3568 0.7603 0.5720; N 0.6552 0.6747 0.7291; N 0.4390 0.6442 0.7695; C 0.0449 0.2211 0.8599; C 0.0170 0.7949 0.4839; C 0.6189 0.4485 0.8068; C 0.9360 0.1326 0.8309; C 0.1308 0.8036 0.5376; C 0.5781 0.5205 0.7868; C 0.6580 0.0666 0.6046; C 0.8266 0.9611 0.5806; C 0.7315 0.1040 0.9735; C 0.7582 0.9204 0.9748; C 0.2456 0.9639 0.7984; C 0.3324 0.0696 0.6980; C 0.2154 0.5613 0.4953; C 0.4359 0.6768 0.4551; C 0.9134 0.7177 0.8221; C 0.8621 0.7169 0.6676; C 0.3398 0.6354 0.8921; C 0.1649 0.5686 0.7400; C 0.2720 0.3728 0.9822; C 0.3330 0.3313 0.9127; C 0.8600 0.7147 0.3270; C 0.7558 0.6714 0.3767; C 0.7931 0.3441 0.7878; C 0.8495 0.4132 0.8798; C 0.1697 0.3264 0.8895; C 0.8876 0.7843 0.4181; C 0.6794 0.3699 0.8305; C 0.7898 0.0367 0.6479; C 0.7970 0.0192 0.9381; C 0.2467 0.9545 0.7060; C 0.3016 0.6768 0.4885; C 0.7997 0.6626 0.7313; C 0.3179 0.5792 0.7977; C 0.8052 0.0290 0.7948; C 0.2696 0.8139 0.5969; C 0.5553 0.6134 0.7617; H 0.6851 0.1065 0.5552; H 0.6326 0.1238 0.6517; H 0.5543 0.9902 0.5737; H 0.9266 0.9438 0.6095; H 0.8496 0.0005 0.5304; H 0.7293 0.8806 0.5500; H 0.7601 0.1752 0.9471; H 0.6063 0.0642 0.9555; H 0.7772 0.1363 0.0440; H 0.6333 0.8782 0.9584; H 0.8030 0.8590 0.9477; H 0.8067 0.9477 0.0451; H 0.1862 0.8816 0.8051; H 0.3631 0.9988 0.8426; H 0.1871 0.0192 0.8182; H 0.4526 0.1017 0.7380; H 0.2815 0.1296 0.7198; H 0.3309 0.0645 0.6311; H 0.2940 0.5363 0.5381; H 0.1666 0.4976 0.4321; H 0.1223 0.5630 0.5224; H 0.4934 0.7583 0.4464; H 0.3977 0.6118 0.3931; H 0.5199 0.6595 0.5009; H 0.9343 0.8075 0.8423; H 0.8688 0.6798 0.8687; H 0.0231 0.7088 0.8244; H 0.7812 0.6783 0.6022; H 0.9712 0.7096 0.6656; H 0.8814 0.8065 0.6864; H 0.4478 0.6405 0.9339; H 0.2457 0.5893 0.9137; H 0.3423 0.7211 0.9004; H 0.1644 0.6524 0.7419; H 0.0693 0.5243 0.7613; H 0.1452 0.5237 0.6728; H 0.3114 0.4626 0.0115; H 0.2462 0.3222 0.0250; H 0.3472 0.2518 0.9077; H 0.4136 0.3922 0.8929; H 0.8183 0.7457 0.2749; H 0.9427 0.6770 0.3183; H 0.7649 0.6029 0.4016; H 0.6418 0.6728 0.3590; H 0.7881 0.2586 0.7740; H 0.8168 0.3854 0.7393; H 0.9128 0.5029 0.8955; H 0.8819 0.3746 0.9289; H 0.1502 0.3881 0.8584; H 0.8569 0.8575 0.4242; H 0.6043 0.3011 0.8466; H 0.8919 0.1144 0.6805; H 0.9227 0.0618 0.9581; H 0.1273 0.9236 0.6644; H 0.2218 0.6973 0.4421; H 0.7826 0.5729 0.7119; H 0.3193 0.4945 0.7918"}, "gas": {"La(C12H19N2)3": {"search": "The learned potential OrbMol-v2 relaxed 72 shaken starts, with any groups turned, and no other isomer tried. DFT relaxed the shape that it has in the crystal's start, and the potential's lowest. The second ended lower, by 0.9 kJ/mol.", "ligand_atoms_at_bonding_distance": "La has 6 N", "dipole_D": 3.8, "structure_Å": "La 0.576 0.128 0.459; N -0.110 0.327 -1.965; N -1.766 -0.165 -0.450; N 1.329 -2.302 0.300; N 2.908 -0.663 0.045; N 0.278 2.548 1.201; N -0.038 0.898 2.758; C -3.239 0.130 -3.647; C 3.814 -3.463 -1.940; C -2.037 3.642 3.690; C -2.393 0.137 -2.771; C 3.236 -2.770 -1.122; C -1.219 2.992 3.065; C 0.623 -0.874 -3.992; C 1.628 1.337 -3.338; C -3.638 -1.757 -0.228; C -3.393 0.216 1.327; C -0.087 -4.065 1.178; C -0.041 -3.602 -1.302; C 5.343 -0.761 0.420; C 4.198 1.353 -0.320; C -1.233 3.703 -0.369; C 1.177 4.404 -0.085; C -0.540 -1.133 3.977; C 0.242 0.922 5.209; C -5.400 -0.900 -4.513; C -5.670 0.554 -4.281; C 4.089 -5.784 -2.957; C 3.599 -4.877 -4.043; C -4.191 3.626 5.046; C -3.108 4.128 5.951; C -4.257 0.104 -4.646; C 4.445 -4.300 -2.908; C -3.001 4.373 4.447; C 0.357 0.489 -3.337; C -3.175 -0.300 -0.096; C 0.776 -3.618 -0.003; C 4.200 -0.173 -0.418; C -0.061 3.840 0.613; C -0.571 0.396 4.017; C -1.410 0.096 -1.719; C 2.499 -1.917 -0.228; C -0.298 2.154 2.344; H 0.956 -0.750 -5.036; H -0.287 -1.494 -3.989; H 1.411 -1.409 -3.436; H 1.448 2.319 -2.874; H 1.990 1.501 -4.365; H 2.424 0.823 -2.774; H -3.485 -2.125 -1.254; H -3.062 -2.403 0.456; H -4.707 -1.857 0.023; H -2.803 -0.375 2.047; H -3.082 1.268 1.420; H -4.454 0.139 1.612; H 0.501 -4.078 2.108; H -0.931 -3.369 1.318; H -0.500 -5.071 1.007; H -0.857 -2.863 -1.226; H -0.485 -4.592 -1.502; H 0.592 -3.325 -2.157; H 5.213 -0.479 1.478; H 6.318 -0.381 0.074; H 5.357 -1.858 0.354; H 3.402 1.796 -0.939; H 5.159 1.773 -0.653; H 4.030 1.664 0.726; H -0.974 2.995 -1.175; H -2.130 3.322 0.145; H -1.482 4.674 -0.827; H 2.012 4.506 0.625; H 0.967 5.391 -0.526; H 1.500 3.729 -0.895; H -1.154 -1.523 3.149; H -0.922 -1.563 4.916; H 0.494 -1.490 3.829; H 1.291 0.596 5.119; H -0.163 0.540 6.160; H 0.224 2.021 5.239; H -5.759 -1.358 -5.436; H -5.368 -1.562 -3.648; H -5.823 0.892 -3.256; H -6.217 1.113 -5.041; H 4.901 -6.476 -3.181; H 3.369 -6.134 -2.218; H 2.544 -4.604 -4.049; H 4.070 -4.932 -5.025; H -5.149 4.145 5.038; H -4.240 2.555 4.848; H -2.414 3.402 6.375; H -3.310 4.998 6.575; H -3.931 0.328 -5.665; H 5.476 -4.044 -3.164; H -3.197 5.395 4.112; H -0.415 1.015 -3.936; H -3.791 0.317 -0.781; H 1.604 -4.346 -0.126; H 4.366 -0.462 -1.479; H -0.363 4.546 1.414; H -1.625 0.723 4.148"}}}, "run_times": ["r²SCAN single point on a molecule, to choose its spin, in VASP (100 atoms): 183 s on 32 vCPUs (AMD EPYC).", "rev-vdW-DF2 relaxation of a crystal and its cell in VASP (200 atoms): 6,202 s on 16 vCPUs (Intel Xeon).", "single points on a crystal, up to r²SCAN+rVV10, in VASP (200 atoms): 2,018 s on 16 vCPUs (Intel Xeon).", "single points on a crystal, up to PBE0, in VASP (200 atoms): 3,948 s on 32 vCPUs (Intel Xeon).", "rev-vdW-DF2 single point on a molecule in its crystal's shape, in VASP (100 atoms): 582 s on 32 vCPUs (AMD EPYC).", "a search of a molecule's shapes, with the learned potential OrbMol-v2 (100 atoms): 856 s on 8 vCPUs (Intel Xeon).", "rev-vdW-DF2 relaxation of a molecule in VASP, 2 runs (100 atoms): 5,206 to 8,299 s each on 32 vCPUs (AMD EPYC).", "single points on a molecule, up to r²SCAN+rVV10, in VASP (100 atoms): 1,240 s on 32 vCPUs (Intel Xeon).", "single points on a molecule, up to PBE0, in VASP (100 atoms): 602 s on 32 vCPUs (AMD EPYC)."]}